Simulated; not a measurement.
{"formula": "LaNiC2", "space_group": "Amm2", "property": "relaxed structure and ground state", "method": {"name": "r²SCAN+rVV10", "program": "dft", "in_general": "The crystal is relaxed with density functional theory in a plane-wave PAW code, using r²SCAN+rVV10, with spin. That is r²SCAN, a meta-GGA functional, with the nonlocal rVV10 term for dispersion forces. DFT starts from a learned potential's guess (PET-MAD or PET-OMat) where that lies near the starting structure, and from the starting structure too where the guess goes far. A few collinear magnetic orders are tried wherever a moment survives, and the relaxation keeps the starting symmetry unless such an order lowers it. All this is at 0 K, for perfectly ordered crystals, without zero-point energy, spin–orbit coupling or a Hubbard U."}, "values": {"volume_Å3_per_atom": 13.78, "density_g_per_cm3": 6.68, "formation_energy_eV_per_atom": -0.357, "cohesive_energy_eV_per_atom": 6.5, "band_gap_eV": 0.0, "magnetic_order": "none"}, "structure": {"cell": {"a": 3.992, "b": 4.526, "c": 6.099}, "sites": [["La", "2a", 0, 0, 0], ["Ni", "2b", 0.5, 0, 0.3892], ["C", "4e", 0.5, 0.1499, 0.6985]], "relaxed_in": "r²SCAN+rVV10", "starting_structure": "a calculated one from the Materials Project", "before_relaxation": {"space_group": "Amm2", "cell": {"a": 3.997, "b": 4.539, "c": 6.119}, "sites": [["La", "2a", 0, 0, 0], ["Ni", "2b", 0.5, 0, 0.389], ["C", "4e", 0.5, 0.1496, 0.6991]]}}, "notes_on_the_results": {"notes": ["Relaxed LaNiC₂: space group Amm2, 4 atoms in the primitive cell, 13.78 Å³ per atom, 6.68 g/cm³", "Neighbours: La has 8 C (4 at 2.80 and 4 at 2.82 Å), 6 Ni (4 at 3.09 and 2 at 3.10 Å) and 4 La at 3.80 Å. Ni has 4 C (2 at 1.97 and 2 at 2.00 Å) and 6 La (4 at 3.09 and 2 at 3.10 Å). C has 1 C at 1.36 Å, 2 Ni at 1.97 and 2.00 Å and 4 La (2 at 2.80 and 2 at 2.82 Å). The shortest Ni–Ni distance is 3.80 Å.", "Formation energy: −0.357 eV per atom, from double hcp La (space group P6_3/mmc), ferromagnetic fcc Ni (space group Fm-3m) and graphite (space group P6_3/mmc).", "Magnetism: no moments. No lower state came from starting with parallel or opposed spins. The first, coarse run had moments, which died in the relaxation.", "Band gap (r²SCAN+rVV10): none, so it is a metal. The density of states at the Fermi level, averaged over about 0.1 eV, is 0.51 per eV per atom."]}, "run_times": {"this_calculation": ["r²SCAN+rVV10 single point, 8 runs: from 4 s (4 atoms, 576 k-points, light settings) to 11 s (8 atoms, 288 k-points, spin-polarised, light settings) on 4 vCPUs (AMD EPYC), summing to 68 s.", "r²SCAN+rVV10 single point (8 atoms, 288 k-points, spin-polarised, light settings): 6 s on 16 vCPUs (AMD EPYC).", "r²SCAN+rVV10 relaxation, 2 runs (4 atoms, 5 steps): 8 s (640 k-points, spin-polarised) and 15 s (4,032 k-points) on 16 vCPUs (AMD EPYC).", "r²SCAN+rVV10 single point with band energies (4 atoms, 810 k-points, bands at 620 k-points): 5 s on 16 vCPUs (AMD EPYC).", "Together these used 14 vCPU-minutes."]}}